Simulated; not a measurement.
{"material": "amorphous Zr₅₂Ta₂₅Al₂₃ oxide", "family": "optical oxide films and glasses", "design": {"base": "Zr", "second": "Ta", "second_percent": 25, "third": "Al", "third_percent": 23, "fourth": null, "fourth_percent": 0}, "nominal_atomic_percent": {"Al": 7.64, "O": 66.78, "Ta": 8.31, "Zr": 17.28}, "method": "One cell of this glass, which learned potentials quenched from the melt and DFT then relaxed. One cell's values scatter about the glass's. Springs kept the hot anions from pairing. So fast a quench leaves more disorder than a real glass has, and the composition may really crystallise or unmix. VASP then calculated the cells in r²SCAN+rVV10 at one k-point, without spin. A cell counts as relaxed if no force is over 0.15 eV/Å. A learned potential proposes how the ions follow a strain or a field, and directions in which it slides are pinned. That can leave one cell's modulus a fifth too high. The moduli are Voigt's averages, an upper bound. Neighbours are counted within 1.32 times the cation's usual distance to its three nearest anions, and their means are over the cations. The mean bond length averages each kind of bond's median. The formation energy is from the elements' crystals and molecules, whose runs had their own cutoff and k-meshes, with no correction. The electrons' responses are plain r²SCAN's. The spectrum is of independent electrons on a finer mesh, with the empty bands raised by HSE06's shift. Tauc's line is fitted where α is 30,000 to 200,000 per cm, and no gap is given where it ends well below the cells' lowest transitions. The index is at 633 nm, from ε∞ in a finite field, with that spectrum's dispersion.", "check_against_measurements": {"summary": "Against measurements on dense films and bulk glasses of oxides and oxynitrides, this method's mean error, and its root-mean-square error in a change, were: density 1% low and 5% (45 cases); Young's modulus 18% low and 21% (29 cases); index 1% high and 3% (34 cases); dielectric constant κ 3% low and 37% (76 cases); Tauc gap 13% low and 23% (31 cases, and 1 with no value). Over amorphous materials of all sorts, they were 1% high and 2% for 50 bond lengths, and 1% high and 13% for 53 coordination numbers. No formation energy or thermal conductivity was compared.", "properties": {"density": {"bar": "met", "least_change_taken_as_resolved": "12%"}, "Young's modulus": {"bar": "missed, with an error in a change of 21% (23% among films), against a bar of 11% and 64% for predicting no change", "least_change_taken_as_resolved": "26%"}, "refractive index": {"bar": "missed, with an error in a change of 4.1% among films, against a bar of 3.5% and 19% for predicting no change", "least_change_taken_as_resolved": "7%"}, "dielectric constant κ": {"bar": "missed, with an error in a change of 37% (45% among films), against a bar of 15% and 90% for predicting no change", "least_change_taken_as_resolved": "57%"}, "Tauc gap": {"bar": "missed, with an error in a change of 23%, against a bar of 9% and 39% for predicting no change", "least_change_taken_as_resolved": "26%"}, "mean bond length": {"bar": "missed, with an error in a change of 2.7% among films, against a bar of 2% and 22% for predicting no change", "least_change_taken_as_resolved": "4%"}, "mean coordination number": {"bar": "missed, with an error in a change of 13% (15% among films), against a bar of 10% and 69% for predicting no change", "least_change_taken_as_resolved": "17%"}}}, "known_limit": "In the comparison with measurements, five of nine films with much La or Zr had a calculated κ of 1.6 to 1.8 times the measured one, though two of LaLuO₃ had a third too little. So a rise in κ that comes from adding either may not be real.", "atoms_in_the_cell": {"Al": 8, "O": 66, "Ta": 8, "Zr": 17}, "density_g_per_cm3": 5.828, "youngs_modulus_gpa": 122.533, "mean_coordination": 5.939, "mean_bond_length_angstrom": 2.038, "formation_energy_ev_per_atom": -3.388, "static_dielectric_constant": 17.611, "refractive_index": 2.076, "tauc_gap_ev": 4.965, "bulk_modulus_gpa": 98.899, "shear_modulus_gpa": 47.365, "electronic_dielectric_constant": 4.168, "hse06_gap_between_levels_at_gamma_ev": 4.841, "failures": [], "structure_from_the_learned_potential": {"cubic_cell_side_angstrom": 10.724, "positions_angstrom": {"Al": [[0.808, 9.459, 3.115], [9.426, 6.27, 8.403], [4.839, 6.143, 3.475], [8.091, 4.889, 4.475], [4.458, 8.024, 6.246], [8.73, 5.613, 0.802], [3.431, 3.452, 7.132], [7.004, 10.547, 6.026]], "O": [[0.71, 2.632, 9.106], [9.632, 6.063, 10.121], [5.493, 10.202, 1.694], [1.199, 10.208, 10.439], [4.178, 10.032, 7.621], [2.845, 8.827, 5.64], [4.205, 4.807, 2.424], [3.556, 2.671, 8.822], [5.004, 3.589, 6.247], [8.618, 3.038, 9.199], [5.184, 7.518, 2.431], [8.293, 6.679, 4.966], [0.11, 9.908, 6.374], [5.544, 9.204, 9.772], [2.001, 4.292, 6.629], [6.064, 4.126, 8.919], [3.895, 6.846, 4.784], [7.247, 7.767, 0.144], [1.734, 5.54, 3.806], [4.802, 6.282, 10.561], [7.908, 3.535, 3.265], [0.154, 2.065, 6.038], [8.761, 6.447, 2.296], [3.588, 7.61, 7.825], [5.092, 2.291, 2.962], [7.549, 4.254, 6.081], [9.639, 7.786, 7.478], [9.949, 4.247, 1.034], [5.131, 3.245, 0.418], [7.266, 4.673, 0.566], [6.22, 1.358, 9.322], [3.61, 0.382, 9.833], [3.739, 0.209, 4.301], [6.595, 0.666, 4.422], [0.154, 8.088, 4.013], [3.021, 2.964, 4.456], [10.611, 1.518, 0.788], [0.04, 5.158, 8.124], [0.981, 2.934, 3.007], [1.213, 6.808, 6.128], [3.517, 8.723, 0.496], [7.738, 9.312, 2.681], [2.273, 3.425, 0.455], [6.343, 5.302, 3.768], [10.318, 9.494, 1.889], [2.103, 5.505, 9.81], [5.754, 6.628, 6.529], [9.137, 1.038, 3.245], [1.268, 7.959, 8.81], [3.937, 5.043, 7.999], [2.762, 1.089, 1.62], [7.561, 9.453, 7.927], [8.478, 1.051, 6.562], [7.738, 6.139, 7.915], [9.516, 8.926, 9.815], [5.964, 8.992, 5.921], [8.424, 9.461, 5.299], [9.996, 0.361, 8.837], [2.366, 8.697, 2.959], [7.409, 2.175, 1.211], [5.852, 1.021, 6.733], [3.361, 1.614, 6.644], [0.959, 0.086, 4.2], [1.744, 10.341, 8.009], [8.104, 10.66, 0.281], [9.885, 4.285, 4.35]], "Ta": [[5.261, 7.875, 0.604], [10.13, 10.491, 0.305], [6.985, 2.888, 10.171], [4.625, 1.005, 8.24], [1.934, 7.238, 4.508], [0.001, 9.261, 8.201], [6.201, 4.901, 7.158], [7.447, 9.32, 9.805]], "Zr": [[2.001, 1.516, 10.355], [3.063, 3.044, 2.467], [9.787, 2.041, 7.844], [0.409, 4.438, 10.053], [1.033, 3.839, 4.889], [6.205, 3.889, 2.207], [3.06, 9.134, 9.178], [4.858, 1.79, 4.974], [3.984, 4.495, 10.016], [7.602, 7.79, 6.547], [8.874, 7.962, 3.47], [3.682, 10.189, 2.359], [9.742, 2.897, 2.52], [2.1, 6.128, 7.815], [9.738, 0.419, 5.107], [7.124, 0.416, 2.487], [2.182, 10.626, 5.956]]}}, "structure_relaxed_by_dft": {"cubic_cell_side_angstrom": 10.676, "positions_angstrom": {"Al": [[0.803, 9.392, 3.102], [9.373, 6.268, 8.404], [4.81, 6.117, 3.415], [8.071, 4.884, 4.454], [4.428, 7.976, 6.181], [8.724, 5.539, 0.815], [3.46, 3.438, 7.091], [7.007, 10.512, 6.076]], "O": [[0.749, 2.646, 9.056], [9.617, 6.081, 10.117], [5.471, 10.163, 1.571], [1.134, 10.067, 10.403], [4.028, 10.041, 7.484], [2.777, 8.75, 5.604], [4.211, 4.766, 2.358], [3.617, 2.653, 8.767], [5.004, 3.585, 6.173], [8.602, 3.038, 9.179], [5.113, 7.519, 2.393], [8.255, 6.663, 4.957], [0.115, 9.865, 6.377], [5.368, 9.15, 9.554], [2.004, 4.247, 6.635], [6.047, 3.953, 8.839], [3.888, 6.803, 4.746], [7.153, 8.029, 0.091], [1.779, 5.481, 3.729], [4.875, 6.229, 10.487], [7.893, 3.526, 3.259], [0.222, 2.041, 5.988], [8.661, 6.4, 2.286], [3.565, 7.576, 7.761], [5.118, 2.235, 2.927], [7.546, 4.217, 6.051], [9.538, 7.783, 7.484], [9.945, 4.216, 1.047], [5.144, 3.154, 0.398], [7.258, 4.621, 0.521], [6.313, 1.079, 9.385], [3.579, 0.371, 9.811], [3.747, 0.176, 4.293], [6.596, 0.673, 4.458], [0.148, 8.031, 4.013], [3.044, 2.95, 4.431], [10.6, 1.491, 0.789], [0.015, 5.127, 8.104], [0.99, 2.886, 3.007], [1.163, 6.69, 6.079], [3.479, 8.675, 0.474], [7.6, 9.257, 2.727], [2.278, 3.379, 0.441], [6.321, 5.297, 3.731], [10.198, 9.388, 1.938], [2.132, 5.491, 9.764], [5.731, 6.593, 6.489], [9.091, 1.002, 3.217], [1.229, 7.925, 8.743], [3.97, 5.023, 7.962], [2.742, 1.038, 1.627], [7.486, 9.562, 7.813], [8.477, 1.09, 6.532], [7.688, 6.091, 7.915], [9.329, 9.005, 9.737], [5.924, 8.961, 5.895], [8.405, 9.416, 5.287], [9.934, 0.443, 8.825], [2.349, 8.618, 2.916], [7.428, 2.189, 1.241], [5.856, 1.048, 6.769], [3.364, 1.627, 6.614], [0.961, 0.059, 4.186], [1.694, 10.381, 8.044], [8.073, 0.004, 0.418], [9.86, 4.287, 4.342]], "Ta": [[5.251, 7.873, 0.558], [10.022, 10.409, 0.359], [6.98, 2.809, 10.14], [4.604, 0.981, 8.235], [1.91, 7.178, 4.475], [10.642, 9.269, 8.211], [6.195, 4.87, 7.128], [7.235, 9.614, 9.686]], "Zr": [[1.921, 1.451, 10.318], [3.049, 2.995, 2.441], [9.788, 2.104, 7.782], [0.439, 4.429, 10.026], [1.057, 3.834, 4.869], [6.197, 3.868, 2.191], [3.025, 9.089, 9.13], [4.863, 1.777, 4.962], [4.0, 4.467, 9.982], [7.557, 7.759, 6.526], [8.813, 7.944, 3.435], [3.685, 10.097, 2.354], [9.708, 2.85, 2.516], [2.099, 6.093, 7.766], [9.712, 0.4, 5.086], [7.06, 0.432, 2.498], [2.193, 10.59, 5.971]]}}, "run_times": ["melt and quench on the learned potential PET-MAD-S 1.6 (with VASP's single points, to correct its pressure), 6 runs (99 to 102 atoms): 6,328 to 7,363 s each on 4 vCPUs (AMD EPYC).", "r²SCAN+rVV10 relaxation in VASP, 6 runs (99 to 102 atoms): 435 to 997 s each on 16 vCPUs (AMD EPYC, Intel Xeon).", "r²SCAN response to a field in VASP, 4 runs (99 to 102 atoms): 1,849 to 2,723 s each on 16 vCPUs (AMD EPYC).", "r²SCAN+rVV10 force constants in VASP, 4 runs (99 to 102 atoms): 442 to 719 s each on 16 vCPUs (AMD EPYC, Intel Xeon).", "r²SCAN+rVV10 elastic constants in VASP, 6 runs (99 to 102 atoms): 769 to 2,675 s each on 16 vCPUs (AMD EPYC).", "HSE06 levels in VASP, 4 runs (99 to 102 atoms): 205 to 414 s each on 16 vCPUs (AMD EPYC, Intel Xeon).", "r²SCAN optical spectrum in VASP, 4 runs (99 to 102 atoms): 662 to 1,286 s each on 16 vCPUs (AMD EPYC)."]}